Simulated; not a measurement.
{"formula": "Na2CrTi2Se6", "space_group": "P-1", "property": "effective masses", "method": {"name": "r²SCAN without spin–orbit coupling or phonons, as the bare bands' conductivity masses, averaged over each edge's carriers at 300 K", "program": "The DFT code and BoltzTraP2 26.3.1", "known_error": "We have no test on magnets, whose masses depend strongly on the functional."}, "notes": ["A carrier's mass is the harmonic mean over directions.", "The distance to the next band is the least at one k-point, among the states within 0.1 eV of the edge.", "A density-of-states mass is that of one band with both spins which would hold as many carriers.", "The moments are held in their order, which a real crystal may have lost at 300 K. Another order, even of nearly the same energy, can halve or double a heavy mass.", "Coordinates of k are in the reciprocal axes of the conventional cell.", "The remaining notes are on the crystal's structure and ground state.", "r²SCAN can choose the wrong magnetic order, or give one to a crystal that really has none."], "caution": "Some of these results are doubtful; see the notes after them.", "values": {"electron_mass_mₑ": 2.0, "electron_masses_by_direction_mₑ": {"at 9° from a": 1.0, "at 8° from the normal to the ac plane": 2.6, "at 4° from c": 8.1}, "electron_density_of_states_mass_mₑ": 3.0, "effective_density_of_conduction_states_at_300_K_per_cm3": 1.3e+20, "conduction_bottom_at": "zone-boundary point k = (0.5, 0, 0)", "distance_to_the_next_conduction_band_of_its_spin_eV": 0.01, "distance_to_the_conduction_bottom_of_the_other_spin_eV": 0.05, "hole_mass_mₑ": 1.4, "hole_masses_by_direction_mₑ": {"at 15° from the normal to the ac plane": 0.61, "at 7° from a": 2.4, "at 7° from the normal to the ab plane": 14}, "hole_density_of_states_mass_mₑ": 3.0, "effective_density_of_valence_states_at_300_K_per_cm3": 1.3e+20, "valence_top_at": "near k = (0.18, −0.11, 0.21)", "distance_to_the_next_valence_band_of_its_spin_eV": 0.34, "distance_to_the_valence_top_of_the_other_spin_eV": 0.37}, "structure": {"cell": {"a": 6.34, "b": 6.379, "c": 7.377, "alpha": 72.56, "beta": 82.29, "gamma": 60.4}, "sites": [["Na", "2i", 0.3287, 0.8255, 0.4984], ["Cr", "1a", 0, 0, 0], ["Ti", "2i", 0.3474, 0.3064, 0.0005], ["Se", "2i", 0.0024, 0.2603, 0.2024], ["Se", "2i", 0.3182, 0.0801, 0.7808], ["Se", "2i", 0.3329, 0.5965, 0.2024]], "relaxed_in": "r²SCAN", "starting_structure": "a calculated one from the Alexandria database"}, "ground_state": {"method": "r²SCAN", "program": "dft", "energy_above_hull_meV_per_atom": 9, "magnetic_order": "ferromagnetic", "kind_of_order_is_decided_in_this_method": false}, "notes_on_the_results": {"notes": ["HSE06 puts the conduction bottom near k = (−0.12, 0.25, 0.13), so the electrons' masses may differ from these.", "The gap of these bands, 0.36 eV, is well under HSE06's, 1.17, but HSE06 can overstate the gaps of such compounds, so either may be the nearer.", "The real crystal may be a metal, without these band edges.", "The remaining notes are on the crystal's structure and ground state.", "The crystal's relaxation began in space group C2/m with 11 atoms in the primitive cell, and didn't keep that symmetry.", "The magnetic order is undecided, since an order that lay near or below parallel spins in rougher runs has no final run on this structure.", "Without a U, the gap in r²SCAN of a compound with moments on an open d shell can be several times too narrow."]}, "run_times": {"this_property": ["r²SCAN single point with band energies, 6 runs (11 atoms, 180 k-points, spin-polarised): from 13 s (bands at 1 k-point) to 53 s (bands at 320 k-points) on 16 vCPUs, summing to 4.2 min.", "BoltzTraP2, band interpolation and Boltzmann transport (11 atoms, 12 bands, 641 irreducible k-points): 15 s on 4 vCPUs (AMD EPYC).", "Together these used 68 vCPU-minutes."]}}